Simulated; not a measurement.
{"formula": "La12Fe6Ga", "space_group": "Im-3", "property": "electric field gradients and quadrupole couplings", "method": {"name": "r²SCAN", "program": "dft", "known_error": "In our tests on 74 crystals, none a known magnet or with a U, 83 quadrupole couplings lay typically 10% from the measured ones, but small ones can be far off, and in four salts with nearly degenerate d orbitals Fe's Mössbauer splittings were mostly 1.6 to 3 times too large."}, "notes": ["The gradients are for atoms at rest. Vzz is the tensor's principal value of largest size. A coupling is the size of eQVzz/h, for the isotope's tabulated quadrupole moment Q (Stone, IAEA, INDC(NDS)-0833, 2021).", "The remaining notes are on the crystal's structure and ground state.", "r²SCAN puts the magnetic metals Cr, Fe and Co too low in energy beside many of their compounds, so one that has been made can seem unstable, most of all where that element is among its competing phases.", "r²SCAN can give a metal moments that are too large, or that the real one lacks, and can choose the wrong order."], "caution": "Some of these results are doubtful; see the notes after them.", "values": {"sites": {"La": {"Vzz_1e21_V_per_m2": -10.2, "asymmetry": 0.39, "isotope": "139La", "quadrupole_coupling_size_MHz": 50.8, "highest_NQR_line_MHz": 10.7}, "Fe": {"Vzz_1e21_V_per_m2": 3.22, "asymmetry": 0.68}, "Ga": {"Vzz_1e21_V_per_m2": 1.56, "asymmetry": 0.86, "isotope": "69Ga", "quadrupole_coupling_size_MHz": 6.45, "highest_NQR_line_MHz": 3.6}}}, "structure": {"cell": {"a": 10.246}, "sites": [["La", "24g", 0, 0.1939, 0.2965], ["Fe", "12e", 0.109, 0, 0.5], ["Ga", "2a", 0, 0, 0]], "relaxed_in": "r²SCAN", "starting_structure": "a guess, made by putting other elements into a known structure and scaling its cell"}, "ground_state": {"method": "r²SCAN", "program": "dft", "energy_above_hull_meV_per_atom": 169, "magnetic_order": "antiferromagnetic"}, "notes_on_the_results": {"notes": ["At Fe and Ga, a coarser mesh of k-points may change the gradient by up to a quarter, or by 0.04 × 10²¹ V/m² where it is small.", "The gradients are those of the magnetic state, whose order, uneven filling of the orbitals or slight distortion can give a site a gradient or an asymmetry that the structure's symmetry forbids. Where it makes a site's atoms differ, the largest is given. Vzz runs from −10.2 to −7.0 at La and from +2.46 to +3.22 at Fe. An NQR line leaves out the hyperfine field of that order, which would split it.", "Where the asymmetry is near 1, Vzz's sign and axis say little.", "The remaining notes are on the crystal's structure and ground state.", "A non-collinear magnetic order, of which none was calculated, is likely to be lower.", "In its magnetic order, a distortion strains the crystal by up to 1.8% and shifts atoms by up to 0.10 Å, which is averaged out in the structure that is given."]}, "run_times": {"this_property": ["r²SCAN single point with electric field gradients, 2 runs (38 atoms, spin-polarised): 4.1 min (54 k-points) and 5.7 min (96 k-points) on 16 vCPUs (Intel Xeon)."]}}